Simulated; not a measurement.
{"property": "cleavage", "host": "VAl3", "host_structure": "D0₂₂", "plane": "(1 1 0)", "series": ["The cleavage of D0₂₂ VAl3", "The cleavage of D0₂₂ crystals on (1 1 0)"], "definition": "The work of separation is the energy to part the crystal at a cut, per unit area, and so is the sum of the two new faces' energies. The rigid one moves the two sides apart with no atom relaxed, and the traction is its slope with the opening. The cut is the one with the lowest relaxed work that was found in the plane's own cell, and the lowest work also counts any wider cell that was searched. Griffith's toughness is the stress intensity at which a sharp mode-I crack on this plane releases the lowest work, by anisotropic elasticity in plane strain. It is given as a range over the directions of the crack's front. It leaves out lattice trapping and plastic flow, so a ductile metal's real toughness is far higher. The z axis is the plane's normal, so a slab's upper face is (1 1 0).", "method": "r²SCAN in VASP 6.6.1 (a patched build), on 24 atoms that are 15.9 Å thick, in a cell of 4.89 × 4.89 Å at 65°, with about 12.5 Å of vacuum once they're apart. The learned potential PET-MAD ranked 9 cuts of the plane's own cell, and searched the lowest for other forms, in 186 relaxations from shakes and bursts of heat. It searched 2 doubled cells likewise, for reconstructions and stepped cuts, in 982 more. r²SCAN then relaxed the starts that are listed, and every value and structure here is DFT's. No atom was added or removed, and a reconstruction of a longer period would be missed. Proposed forms in which a layer peels off were left out, since in a metastable crystal they begin another phase. So were clean faces on which the search's heat or hard shakes had put an atom on another element's site, or sunk one metal below another, which takes diffusion. The slab's middle, with 8 of its atoms, was held as in the crystal. The rest was relaxed on 36 k-points, and the energy is on 100 k-points, with Methfessel–Paxton smearing of 0.2 eV and, where its faces differ, a dipole correction. A relaxation had that only if the slab has a gap and its two vacuum levels differ by over 1 eV. The closed cell has the same points in the plane, and its cut was opened by lengthening its third vector, with fewer points along that as it opens, which can move the curve's tail by up to 3% of the work. All values are from plane waves to 600 eV and the PAW datasets V_sv_GW and Al. Stresses were corrected for the basis's Pulay stress. Moments, parallel on each face, were tried on any d elements among the atoms that lose bonds. A magnetic state is given if it's over 4 meV lower, so where moments are just setting in, a traction can be too high by a few per cent of the peak. PBEsol, RPBE and r²SCAN+rVV10 repeated the key energies, and the traction at r²SCAN's peak, as single points on its structures, strained to their own lattices, but for r²SCAN+rVV10, which is on r²SCAN's. The other functionals had the starting moments of r²SCAN's magnetic states, and tried no others. Bader's charges are from critic2. Neighbours are listed out to 3.23 Å, or to 1.22 times the nearest one's distance if that is more, and gaps are those on the k-mesh. There is no spin–orbit coupling, zero-point motion or temperature.", "known_errors": "The main method missed its check against published measurements, most of them taken from abstracts or at second hand: Griffith's toughness was off by 64% (1.3 MPa√m) at the median of 12 measured planes of metallic crystals, and too low in 9, as plastic flow adds to the real one, and the order was right in 60% of the pairs whose measurements differ by over 30%. The plane of lowest toughness was one that is seen to cleave most readily in 36 of 47 crystals. In a sample of planes, a finer k-mesh or a thicker slab moved the work by under 1%, but by 3% where a face reconstructs deeply. Single points in a second code, our DFT code, on the same structures gave most works within 2%, and all within about 4%. With dispersion a slab still attracts its images: twice the vacuum raised such functionals' works by up to 0.013 J/m², which is 3% of a layered crystal's. A harder search of the wider cells was then added wherever a wider form competes, except in metallic elements, but such a plane may have a still lower one. The traction is that of the cut of the lowest rigid work, and on the learned potential another cut's peak is over 10% lower in 4% of planes.", "doubts": ["Some of these results are doubtful; see the notes after them."], "rigid_work_of_separation_J_per_m2": {"r2SCAN": 4.11, "PBEsol": 4.37, "RPBE": 3.6, "r2SCAN+rVV10": 4.5}, "relaxed_work_of_separation_J_per_m2": {"r2SCAN": 3.95, "PBEsol": 4.18, "RPBE": 3.42, "r2SCAN+rVV10": 4.33}, "agreement_on_the_lowest_work": "The methods span 0.91 J/m², or 23% of their mean size.", "peak_traction_GPa": {"r2SCAN": 30.0, "PBEsol": 28.3, "RPBE": 25.4, "r2SCAN+rVV10": 30.6}, "agreement_on_the_traction": "The methods span 5.2 GPa, or 18% of their mean size.", "opening_at_the_peak_r2SCAN_ang": 0.45, "Griffith_toughness_r2SCAN_MPa_sqrt_m": [1.01, 1.08], "stiffness_along_the_normal_r2SCAN_GPa": 323, "cut": {"bonds_broken_in_the_cell": "2 V–Al of 2.65 Å, 2 Al–Al of 2.65 Å, 4 V–Al of 2.78 Å, 4 Al–Al of 2.78 Å", "outermost_atoms": "2 Al on the upper face and 1 V + 1 Al on the lower", "gap_between_its_atomic_planes_ang": 1.32, "bonds_broken_per_nm2": 55.1, "rigid_work_per_broken_bond_r2SCAN_eV": 0.47}, "perfect_crystal_r2SCAN": {"space_group": "I4/mmm (139)", "conventional_cell_to_which_the_indices_refer": {"a_ang": 3.742, "c_ang": 8.234}, "atoms": [{"element": "V", "neighbours_ang": "4 Al at 2.646, 8 Al at 2.782", "bader_charge_e": -0.04}, {"element": "Al", "neighbours_ang": "4 V at 2.646, 8 Al at 2.782", "bader_charge_e": 0.12}, {"element": "Al", "neighbours_ang": "4 Al at 2.646, 4 V at 2.782, 4 Al at 2.782", "bader_charge_e": -0.04}]}, "rigid_opening_r2SCAN": {"columns": ["opening_ang", "energy_J_per_m2", "traction_GPa", "largest_moment_muB"], "rows": ["0 | 0.0 | 0.0 | –", "0.15 | 0.129 | 16.0 | –", "0.3 | 0.445 | 25.3 | –", "0.45 | 0.864 | 30.0 | –", "0.6 | 1.307 | 28.0 | 1.11", "0.8 | 1.837 | 24.9 | 1.55", "1.05 | 2.404 | 20.8 | 1.76", "1.4 | 3.0 | 13.2 | 2.02", "1.9 | 3.518 | 7.45 | 2.06", "2.6 | 3.847 | 2.98 | 2.08", "3.6 | 4.028 | 0.99 | 2.09", "apart | 4.107 | – | 2.08"]}, "starts_on_the_coarser_mesh_r2SCAN": [{"start": "the rigid cut", "work_J_per_m2": 4.21}, {"start": "the rigid cut", "cut": {"bonds_broken_in_the_cell": "4 V–Al of 2.65 Å, 4 Al–Al of 2.65 Å, 4 V–Al of 2.78 Å, 8 Al–Al of 2.78 Å", "outermost_atoms": "1 Al on both faces", "shape": "the sides interlock by 1.32 Å"}, "work_J_per_m2": 6.78}, {"start": "the rigid cut", "cut": {"bonds_broken_in_the_cell": "2 V–Al of 2.65 Å, 4 Al–Al of 2.65 Å, 8 V–Al of 2.78 Å, 8 Al–Al of 2.78 Å", "outermost_atoms": "1 Al on the upper face and 1 V + 1 Al on the lower", "shape": "the sides interlock by 1.32 Å"}, "work_J_per_m2": 7.58}, {"start": "the potential's lowest", "work_J_per_m2": 4.21}, {"start": "the potential's lowest", "cut": {"bonds_broken_in_the_cell": "2 V–Al of 2.65 Å, 4 Al–Al of 2.65 Å, 8 V–Al of 2.78 Å, 8 Al–Al of 2.78 Å", "outermost_atoms": "1 Al on the upper face and 1 V + 1 Al on the lower", "shape": "the sides interlock by 1.32 Å"}, "work_J_per_m2": 4.52}, {"start": "a trial of moments", "work_J_per_m2": 3.95, "ended": "as the one given"}, {"start": "a trial of moments", "work_J_per_m2": 3.95}, {"start": "a shake of the best", "work_J_per_m2": 3.97}, {"start": "the potential's lowest", "cells": 2, "cut": "another, which is stepped", "work_J_per_m2": 4.18}], "relaxed_slab_r2SCAN": {"work_function_eV": {"upper_face": 3.91, "lower_face": 4.57}, "moment_muB_per_cell": 3.12, "outermost_atoms_of_the_upper_face": [{"element": "Al", "depth_ang": 0.0, "moved_outwards_ang": -0.05, "moved_sideways_ang": 0.0, "neighbours_ang": "1 Al at 2.596, 2 Al at 2.646, 2 Al at 2.699, 2 V at 2.754", "bader_charge_e": -0.19, "moment_muB": 0.0}, {"element": "Al", "depth_ang": 1.14, "moved_outwards_ang": 0.13, "moved_sideways_ang": 0.0, "neighbours_ang": "2 V at 2.649, 4 Al at 2.699, 1 V at 2.782, 4 Al at 2.848", "bader_charge_e": 0.21, "moment_muB": 0.0}, {"element": "V", "depth_ang": 1.26, "moved_outwards_ang": 0.01, "moved_sideways_ang": 0.0, "neighbours_ang": "3 Al at 2.650, 4 Al at 2.754, 4 Al at 2.786", "bader_charge_e": 0.17, "moment_muB": 0.02}], "outermost_atoms_of_the_lower_face": [{"element": "Al", "depth_ang": 0.0, "moved_outwards_ang": 0.16, "moved_sideways_ang": 0.0, "neighbours_ang": "2 V at 2.657, 4 Al at 2.819, 1 V at 2.846", "bader_charge_e": -0.03, "moment_muB": -0.04}, {"element": "V", "depth_ang": 0.24, "moved_outwards_ang": -0.09, "moved_sideways_ang": 0.0, "neighbours_ang": "1 Al at 2.567, 2 Al at 2.657, 4 Al at 2.707", "bader_charge_e": 0.06, "moment_muB": 1.97}, {"element": "Al", "depth_ang": 1.4, "moved_outwards_ang": 0.08, "moved_sideways_ang": 0.0, "neighbours_ang": "2 Al at 2.646, 1 Al at 2.703, 2 V at 2.707, 4 Al at 2.822, 2 V at 2.842", "bader_charge_e": -0.03, "moment_muB": -0.03}], "structure": {"cell_ang": [[4.894, 0.0, 0.0], [2.033, 4.452, 0.0], [0.0, 0.0, 27.1]], "atoms_ang": ["V 1.431 -2.226 6.336", "Al -2.033 -4.452 6.094", "Al -1.017 -2.226 7.493", "Al 0.414 -4.452 7.493", "V 2.861 -4.452 8.939", "Al -0.603 -6.678 8.903", "Al 0.414 -4.452 10.196", "Al 1.845 -6.678 10.196", "V 4.292 -6.678 11.542", "Al 0.828 -8.904 11.542", "Al 1.845 -6.678 12.865", "Al 3.275 -8.904 12.865", "V 5.722 -8.904 14.188", "Al 2.258 -11.130 14.188", "Al 3.275 -8.904 15.511", "Al 4.706 -11.130 15.511", "V 7.153 -11.130 16.829", "Al 3.689 -13.355 16.834", "Al 4.706 -11.130 18.153", "Al 6.136 -13.355 18.153", "V 8.583 -13.355 19.485", "Al 5.120 -15.581 19.611", "Al 6.136 -13.355 20.748", "Al 7.567 -15.581 20.748"]}}, "notes_on_the_results": {"doubts": ["r²SCAN gave the host's atoms at the faces moments of up to 2.08 μB, though the crystal isn't a magnet. It tends to overstate metals' magnetism."]}, "run_times": ["r²SCAN relaxation of the crystal, in VASP (4 atoms): 1,114 s on 16 vCPUs (AMD EPYC).", "a search of cuts and their faces on the learned potential PET-MAD, 2 runs (24 atoms): 362 to 480 s each on 16 vCPUs (AMD EPYC, Intel Xeon).", "r²SCAN relaxation of a slab, in VASP, 9 runs (24 to 48 atoms): 569 to 7,443 s each on 32 vCPUs (AMD EPYC, Intel Xeon).", "r²SCAN relaxation of a slab, from a shake, in VASP (24 atoms): 2,387 s on 32 vCPUs (AMD EPYC).", "r²SCAN single point of a slab, in VASP, 6 runs (24 atoms): 280 to 2,176 s each on 32 vCPUs (AMD EPYC, Intel Xeon).", "r²SCAN single point of the closed cell, in VASP (24 atoms): 417 s on 32 vCPUs (Intel Xeon).", "r²SCAN single point of a partly opened cut, in VASP, 10 runs (24 atoms): 415 to 3,259 s each on 32 vCPUs (AMD EPYC, Intel Xeon).", "PBEsol relaxation of the crystal, in VASP (4 atoms): 89 s on 16 vCPUs (AMD EPYC).", "PBEsol single point of the closed cell, in VASP (24 atoms): 185 s on 32 vCPUs (AMD EPYC).", "PBEsol single point of a slab, in VASP, 3 runs (24 atoms): 707 to 1,045 s each on 32 vCPUs (AMD EPYC, Intel Xeon).", "PBEsol single point of a partly opened cut, in VASP (24 atoms): 243 s on 32 vCPUs (AMD EPYC).", "RPBE relaxation of the crystal, in VASP (4 atoms): 99 s on 16 vCPUs (AMD EPYC).", "RPBE single point of the closed cell, in VASP (24 atoms): 207 s on 32 vCPUs (AMD EPYC).", "RPBE single point of a slab, in VASP, 2 runs (24 atoms): 621 to 1,124 s each on 32 vCPUs (AMD EPYC).", "RPBE single point of a partly opened cut, in VASP (24 atoms): 248 s on 32 vCPUs (AMD EPYC).", "r²SCAN+rVV10 single point of the closed cell, in VASP (24 atoms): 378 s on 32 vCPUs (Intel Xeon).", "r²SCAN+rVV10 single point of a slab, in VASP, 3 runs (24 atoms): 2,515 to 3,575 s each on 32 vCPUs (AMD EPYC).", "r²SCAN+rVV10 single point of a partly opened cut, in VASP (24 atoms): 599 s on 32 vCPUs (AMD EPYC).", "a search of faces in a wider cell on the learned potential PET-MAD, 7 runs (48 atoms): 612 to 1,722 s each on 16 vCPUs (AMD EPYC).", "r²SCAN phonons and stiffness of the unstrained crystal, in VASP (32 atoms): 4,543 s on 32 vCPUs (AMD EPYC)."]}